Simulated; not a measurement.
{"formula": "As2S3", "space_group": "P2_1/c", "property": "Bader charges", "method": {"name": "r²SCAN+rVV10, with Bader's analysis of the density", "program": "our DFT code", "known_error": "In our tests on over 100 crystals, our DFT code's and VASP's mean charges of an element differed by 0.01 e in the median, and by about 0.3 e at most, in perchlorates, where our DFT code's match a calculation with all the electrons."}, "notes": ["Sites are numbered by element in the order of the structure's list, and are given only where an element's atoms differ by 0.05 e or more.", "A Bader charge is not an oxidation state: in a salt it's usually smaller, and in an alloy it also counts how the atoms share the space.", "Our own script averages the atoms' charges, and gives any maximum of the density on a bond between two like atoms of a non-metal or metalloid to those atoms.", "The remaining notes are on the crystal's structure and ground state.", "The gap in r²SCAN+rVV10 is typically 20 to 30% too narrow, by our tests."], "structure": {"cell": {"a": 4.28, "b": 9.634, "c": 12.196, "beta": 110.06}, "sites": [["As", "4e", 0.0988, 0.3074, 0.2342], ["As", "4e", 0.3759, 0.179, 0.0129], ["S", "4e", 0.0572, 0.706, 0.1224], ["S", "4e", 0.1669, 0.1027, 0.1516], ["S", "4e", 0.3868, 0.6222, 0.9006]], "relaxed_in": "r²SCAN+rVV10", "starting_structure": "a measured one from the Crystallography Open Database"}, "values": {"mean_charges_e": {"As": 0.86, "S": -0.58}, "charges_of_unlike_sites_e": {"S1": -0.57, "S2": -0.61, "S3": -0.55}, "mean_basin_volumes_Å3": {"As": 19.4, "S": 26.4}}, "ground_state": {"method": "r²SCAN+rVV10", "program": "our DFT code", "energy_above_hull_meV_per_atom": 0, "magnetic_order": "none"}, "run_times": {"this_property": ["Our DFT code, r²SCAN+rVV10 single point with Bader charges (20 atoms, 84 k-points): 18 s on 16 vCPUs (AMD EPYC)."]}}